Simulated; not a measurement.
{"formula": "ZrInAl2", "space_group": "P4/mmm", "property": "plasma frequency and Fermi velocity", "method": {"name": "r²SCAN", "program": "The DFT code and BoltzTraP2 26.3.1", "known_error": "In our tests on 28 metals, its plasma frequencies missed the measured ones by 13% in the median and were mostly too high, most of all in the magnets Fe and FeSn, at 1.7 and 2.6 times the measured."}, "notes": ["BoltzTraP2 interpolated the bands from 612 irreducible k-points. The sums over the Fermi surface are at 300 K, without spin–orbit coupling. The plasma frequency is Drude's, unscreened. All electrons are taken to have one mean free path λ, which isn't calculated. Correlations that make electrons heavier are left out."], "values": {"plasma_frequency_eV": 6.41, "rms_fermi_velocity_1e5_m_per_s": 8.01, "resistivity_times_mean_free_path_1e-16_ohm_m2": 10.3, "lowest_plasma_frequency_eV": 6.33, "highest_plasma_frequency_eV": 6.58, "resistivity_times_mean_free_path_along_best_axis_1e-16_ohm_m2": 10.2, "resistivity_times_mean_free_path_along_worst_axis_1e-16_ohm_m2": 10.3}, "structure": {"cell": {"a": 4.265, "c": 4.122}, "sites": [["Zr", "1a", 0, 0, 0], ["In", "1c", 0.5, 0.5, 0], ["Al", "2e", 0, 0.5, 0.5]], "relaxed_in": "r²SCAN", "starting_structure": "a calculated one from the Alexandria database"}, "ground_state": {"method": "r²SCAN", "program": "dft", "energy_above_hull_meV_per_atom": 103, "magnetic_order": "none"}, "notes_on_the_results": {"notes": ["The plasma frequency is 6.33 eV in the ab plane and 6.58 along c, with a root mean square of 6.41. On their own k-mesh, these sums have 0.46 states per eV and atom at the Fermi level.", "The resistivity times λ is 10.2 × 10⁻¹⁶ Ω m² in the ab plane and 10.3 along c, with a harmonic mean of 10.3."]}, "run_times": {"this_property": ["r²SCAN single point with band energies, 5 runs (4 atoms, 588 k-points): from 11 s (bands at 252 k-points) to 18 s (bands at 612 k-points) on 4 vCPUs (Intel Xeon), summing to 67 s.", "BoltzTraP2, band interpolation and Boltzmann transport, 3 runs (4 atoms): from 7 s (3 bands, 105 irreducible k-points) to 8 s (4 bands, 612 irreducible k-points) on 4 vCPUs (AMD EPYC), summing to 23 s.", "Together these used 6.0 vCPU-minutes."]}}